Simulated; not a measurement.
{"formula": "Ca3AlP3", "space_group": "P-1", "property": "orbital make-up of the electronic states", "method": {"name": "r²SCAN+rVV10, with Löwdin's projections of the states", "program": "our DFT code", "known_error": "In our tests on 61 crystals, our DFT code and VASP agreed within 0.05 eV on a centre and 1 point on a share nine times in ten, but another choice of orbitals often changes a share by 10 to 60% of itself, and typically moves a centre by 0.1 eV, or by 0.3 for an early metal's d and 0.7 for a metal's p."}, "notes": ["Our DFT code projects the states on free atoms' orbitals, made orthogonal by Löwdin's method, and our own script averages over energy, so counts and shares are approximate.", "A shell's centre is the mean energy of the middle 80% of its filled states, over all its element's atoms, and its marks are the means around their 10% and 90% points. Its count includes its share of the bonds, so a formally empty shell has one too.", "Energies are from the valence-band top, and states are counted down to −17 eV. A shell may have gaps between its marks, so its centre is a mean and needn't be a level. Weight in a distant band can pull a mark far out, and the centre too.", "The shares of the highest filled and the lowest empty state are means over any states that are degenerate with them. Those within 0.3 eV can differ, since a flatter band nearby can outweigh that state.", "The rest of the states lies in shells that aren't named, such as most elements' outer s, or in no orbital, as between the atoms. Most metals' empty p shells aren't projected on, so their neighbours' counts and shares take in part of that weight.", "The empty d shell of Ca is projected on for the shares, and not for the counts.", "The d shell of Ca is wide enough to take in part of the neighbours' states, so its weight in the filled states can be too high.", "The remaining notes are on the crystal's structure and ground state.", "The gap in r²SCAN+rVV10 is typically 20 to 30% too narrow, by our tests."], "caution": "The crystal's structure or ground state is in some doubt; see the notes after the results.", "structure": {"cell": {"a": 7.062, "b": 7.039, "c": 7.772, "alpha": 65.19, "beta": 89.41, "gamma": 85.69}, "sites": [["Ca", "2i", 0.0368, 0.2877, 0.4223], ["Ca", "2i", 0.1479, 0.2402, 0.9883], ["Ca", "2i", 0.4513, 0.7376, 0.726], ["Al", "2i", 0.363, 0.674, 0.3238], ["P", "2i", 0.2366, 0.6013, 0.0775], ["P", "2i", 0.2524, 0.9749, 0.3604], ["P", "2i", 0.2967, 0.3965, 0.6304]], "relaxed_in": "r²SCAN+rVV10", "starting_structure": "a calculated one from the Open Quantum Materials Database"}, "values": {"filled_shells": {"Al 3p": {"electrons_per_atom": 1.9, "centre_eV": null, "lower_mark_eV": null, "upper_mark_eV": -1.5}, "P 3p": {"electrons_per_atom": 4.7, "centre_eV": -1.47, "lower_mark_eV": -3.5, "upper_mark_eV": -0.4}}, "shares_within_0.3_eV_of_the_valence_band_top_percent": {"P 3p": 82, "Ca 3d": 14, "the rest": 3}, "shares_within_0.3_eV_of_the_conduction_band_bottom_percent": {"Ca 3d": 59, "Al 3p": 12, "P 3p": 6, "the rest": 23}, "shares_of_the_highest_filled_state_percent": {"P 3p": 85, "Ca 3d": 11, "Al 3p": 1, "the rest": 3}, "shares_of_the_lowest_empty_state_percent": {"Ca 3d": 55, "Al 3p": 10, "P 3p": 4, "the rest": 30}}, "ground_state": {"method": "r²SCAN+rVV10", "program": "our DFT code", "energy_above_hull_meV_per_atom": 108, "magnetic_order": "none"}, "notes_on_the_results": {"notes": ["Part of Al 3p lies far down, among the s bands, which pull its lower mark down to −9.4 eV, and can pull its centre too, which comes out at −4.79 eV, so neither is given as a value.", "The remaining notes are on the crystal's structure and ground state.", "The crystal lies 108 meV per atom above another structure of this formula, one built by analogy with a form of Ca₃InP₃, in space group Pnma."]}, "run_times": {"this_property": ["Our DFT code, r²SCAN+rVV10 single point with density of states, 2 runs (14 atoms, 4×4×4 k-mesh, 576-point k-mesh for the density of states): 57 to 61 s each on 16 vCPUs (Intel Xeon).", "Of these, the runs added for the analysis of the shells (methods run: r²SCAN+rVV10) used 15 vCPU-minutes.", "Of these, the runs added for the analysis of the band edges (methods run: r²SCAN+rVV10) used 16 vCPU-minutes.", "A calculation may also rest on runs that weren't added for it."]}}